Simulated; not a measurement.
{"formula": "CsPb2Br5", "space_group": "I4/mcm", "property": "the elastic constants, and the bulk, shear and Young's moduli, in a hybrid", "method": {"name": "small strains in a hybrid, starting from the crystal as relaxed in B3LYP", "program": "dft", "run_in": "B3LYP", "as_run": ["The DFT code strained the relaxed crystal in B3LYP. Its stresses are corrected for a coarse k-mesh by runs of r²SCAN."], "by_quantity": ["bulk modulus: B3LYP, Hill's mean"], "in_general": "The crystal is strained slightly along each independent direction, in the hybrid that relaxed it and its own magnetic order. Each cell's atoms are relaxed on a coarse k-mesh, and r²SCAN's change of stress on a fine one corrects for that, except in a magnetic or correlated insulator, or where a strain nearly closes r²SCAN's gap. The moduli are Hill's means at 0 K. The DFT code relaxes the crystal and each strained cell's atoms, and gives the stresses. Our own scripts combine them and fit the constants."}, "notes": ["The DFT code strained the relaxed crystal in B3LYP. Its stresses are corrected for a coarse k-mesh by runs of r²SCAN."], "values": {"bulk_modulus_in_GPa": 9, "shear_modulus_in_GPa": 5, "Young's_modulus_in_GPa": 12}, "structure": {"cell": {"a": 8.811, "c": 16.473}, "sites": [["Cs", "4a", 0, 0, 0.25], ["Pb", "8h", 0.1797, 0.6797, 0], ["Br", "4c", 0, 0, 0], ["Br", "16l", 0.1564, 0.6564, 0.377]], "relaxed_in": "B3LYP", "starting_structure": "a calculated one from the Materials Project"}, "notes_on_the_results": {"notes": ["Elastic constants in GPa (atoms relaxed under strains of about 1%, x along a and y in the plane of a and b): C₁₁ = 16.4, C₁₂ = 11.6, C₁₃ = 3.7, C₃₃ = 11.2, C₄₄ = 4.2, C₆₆ = 10.3.", "A polycrystal, by Hill's mean: bulk modulus 8.6 GPa, shear modulus 4.8 GPa, Young's modulus 12.2 GPa, Poisson's ratio 0.26.", "Held at B3LYP's lattice and not its own, and with its atoms relaxed, r²SCAN gives a bulk modulus of 5.8 GPa and a shear modulus of 4.8 GPa."]}, "run_times": {"this_calculation": ["r²SCAN relaxation in a fixed cell for the elastic constants, 5 runs (16 atoms, 32 k-points): from 9 s (4 steps) to 26 s (5 steps) on 16 vCPUs, summing to 87 s.", "B3LYP relaxation in a fixed cell for the elastic constants, 4 runs (16 atoms, 9 k-points, 3 steps): 16 to 51 s each on 16 vCPUs, summing to 2.3 min.", "r²SCAN single point for the elastic constants, 8 runs (16 atoms): from 7 s (9 k-points) to 14 s (32 k-points) on 4 vCPUs (AMD EPYC), summing to 79 s.", "Together these used 65 vCPU-minutes."]}}